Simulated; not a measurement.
{"formula": "Ti3VPt12", "space_group": "P4/mmm", "property": "orbital make-up of the electronic states", "method": {"name": "r²SCAN, with Löwdin's projections of the states", "program": "our DFT code", "known_error": "In our tests on 61 crystals, our DFT code and VASP agreed within 0.05 eV on a centre and 1 point on a share nine times in ten, but another choice of orbitals often changes a share by 10 to 60% of itself, and typically moves a centre by 0.1 eV, or by 0.3 for an early metal's d and 0.7 for a metal's p."}, "notes": ["Our DFT code projects the states on free atoms' orbitals, made orthogonal by Löwdin's method, and our own script averages over energy, so counts and shares are approximate.", "A shell's centre is the mean energy of the middle 80% of its filled states, over all its element's atoms, and its marks are the means around their 10% and 90% points. Its count includes its share of the bonds, so a formally empty shell has one too.", "Energies are from the Fermi level, and states are counted down to −12 eV, or −17 for Ti 3d and V 3d. A shell may have gaps between its marks, so its centre is a mean and needn't be a level. Weight in a distant band can pull a mark far out, and the centre too.", "Densities of states are of both spins, and are converged to about 5%, except beside narrow peaks and in dips. Those at the Fermi level are averaged over about 0.1 eV, so beside a steep edge they take in its tail.", "The rest of the states lies in shells that aren't named, such as most elements' outer s, or in no orbital, as between the atoms. Most metals' empty p shells aren't projected on, so their neighbours' counts and shares take in part of that weight.", "These states are calculated without spin–orbit coupling, which would split Pt 5d.", "The remaining notes are on the crystal's structure and ground state.", "r²SCAN can give a metal moments that are too large, or that the real one lacks, and can choose the wrong order."], "caution": "The crystal's structure or ground state is in some doubt; see the notes after the results.", "structure": {"cell": {"a": 3.917, "c": 15.672}, "sites": [["Ti", "1a", 0, 0, 0], ["Ti", "2g", 0, 0, 0.2523], ["V", "1b", 0, 0, 0.5], ["Pt", "1c", 0.5, 0.5, 0], ["Pt", "1d", 0.5, 0.5, 0.5], ["Pt", "2h", 0.5, 0.5, 0.2494], ["Pt", "4i", 0, 0.5, 0.1246], ["Pt", "4i", 0, 0.5, 0.3739]], "relaxed_in": "r²SCAN", "starting_structure": "a calculated one from the Alexandria database"}, "values": {"filled_shells": {"Ti 3d": {"electrons_per_atom": 2.7, "centre_eV": -3.33, "lower_mark_eV": -6.4, "upper_mark_eV": -1.0}, "V 3d": {"electrons_per_atom": 3.7, "centre_eV": -2.15, "lower_mark_eV": -5.6, "upper_mark_eV": -0.3}, "Pt 5d": {"electrons_per_atom": 8.9, "centre_eV": -3.97, "lower_mark_eV": -6.3, "upper_mark_eV": -1.4}}, "states_at_the_fermi_level_per_eV_per_atom": 0.37, "mean_states_per_eV_per_atom_in_ranges_from_the_fermi_level": {"−1.5 to 0 eV": 0.65, "−0.3 to 0 eV": 0.52, "0 to 0.3 eV": 0.31, "0 to 1.5 eV": 1.17}, "shares_at_the_fermi_level_percent": {"Pt 5d": 65, "V 3d": 16, "Ti 3d": 13, "the rest": 7}, "states_at_the_fermi_level_per_eV_per_atom_of_its_element": {"Ti 3d": 0.25, "V 3d": 0.92, "Pt 5d": 0.32}}, "ground_state": {"method": "r²SCAN", "program": "our DFT code", "energy_above_hull_meV_per_atom": 0, "magnetic_order": "ferromagnetic", "kind_of_order_is_decided_in_this_method": false}, "notes_on_the_results": {"notes": ["Within 1.5 eV of the Fermi level the density of states, per eV and atom and averaged over about 0.1 eV, is highest (1.74) at +0.75 eV. Within 1.5 eV of the Fermi level it is lowest (0.29) at +0.15 eV.", "The remaining notes are on the crystal's structure and ground state.", "The magnetic order is undecided, since the lowest states are too close to rank with confidence."]}, "run_times": {"this_property": ["Our DFT code, r²SCAN single point with density of states (16 atoms, 243 k-points, 1,445-point k-mesh for the density of states, spin-polarised): 1.8 min on 16 vCPUs (Intel Xeon)."]}}